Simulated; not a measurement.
{"material": "amorphous Y₀.₈Hf₀.₂O₀.₉₇N₀.₄₂ on GaN", "family": "amorphous insulators on GaN and silicon carbide", "design": {"channel": "GaN", "host": "Y", "guest": "Hf", "share": 0.2, "nitrogen": 0.3}, "what": "one periodic stack of partly crystallised Y₀.₈Hf₀.₂O₀.₉₇N₀.₄₂ and GaN(0001), with two interfaces", "formula": "Ga120Hf9Y36H18N142O48", "method": "Quenched from the melt with the learned potential PET-MAD, and partly relaxed in r²SCAN with the channel's inner planes held. The barriers use this stack's line-up, HSE06 edges for the channel, and dielectric-dependent PBE0 edges for the vibrating glass. The channel is two mirrored halves, whose backs are capped with hydrogen and face each other across a gap.", "check_against_measurements": {"summary": "Barriers for holes were compared with 18 photoemission values from three groups, mostly of simple oxides on GaN. A change of insulator within one group's values was 0.63 eV off, against 1.03 eV for predicting no change, but among the metal oxides alone it was hardly better than predicting no change. Barriers for electrons failed the same check (1.6 eV off, no better than no change), and oxynitrides, the interface's own dipole and the other properties are unchecked.", "properties": {"barrier for holes": {"bar": "missed, with an error in a change of 0.63 eV, where 0.5 was allowed and predicting no change gives 1.03", "least_change_taken_as_resolved": "0.65 eV"}}, "failed": {"barrier for electrons": "an error in a change of 1.63 eV, against a bar of 0.50 and 1.60 for predicting no change"}}, "known_limit": "Against 12 measured cases on GaN and SiC, ten of this method's conduction edges were within about 0.8 eV, as often high as low. MgO's was about 3 eV too low, and that of an oxide of Al and Ti 1.5 eV too high. So a change in the barrier for electrons between insulators was no better than predicting none.", "caveats": ["By our own rule, a cell is partly crystallised if its cations' strongest Bragg peak is over half a perfect crystal's. Glassy ones have 0.15 to 0.4 of it, and some lie between.", "The hybrid's gaps of these glasses can miss those of real films by about 2 eV either way. Silica's is 9.9 eV against a measured 8.9 (Afanas'ev and Stesmans, 2000), and MgO's barriers on GaN are 2.3 eV for holes and 0.1 for electrons, against a measured 1.2 and 2.8 (Supardan and colleagues, 2019)."], "quench_ps": 13.8, "partly_crystallised": true, "strongest_bragg_peak_of_the_cations": 0.722, "barriers_ev": {"electrons": 0.637, "holes": 0.16}, "r2scan_gap_at_one_k_point_ev": 1.736, "largest_force_left_ev_angstrom": 0.045, "structure_from_learned_potential": {"lattice_angstrom": [[9.567, 5.524, 0.0], [-9.567, 5.524, 0.0], [0.0, 0.0, 46.126]], "sites_fractional": [["Ga", 0.9929, 0.5139, 0.6099], ["Ga", 0.1747, 0.8436, 0.6102], ["Ga", 0.0006, 0.0153, 0.6075], ["Ga", 0.1494, 0.3184, 0.6056], ["Ga", 0.3251, 0.6475, 0.6105], ["Ga", 0.3329, 0.1795, 0.6117], ["Ga", 0.5012, 0.4962, 0.6075], ["Ga", 0.6593, 0.8379, 0.6085], ["Ga", 0.5002, 0.0003, 0.5997], ["Ga", 0.6656, 0.3302, 0.6099], ["Ga", 0.8278, 0.6864, 0.6087], ["Ga", 0.8528, 0.1675, 0.6088], ["N", 0.1674, 0.6714, 0.5963], ["N", 0.3371, 0.0111, 0.5952], ["N", 0.1697, 0.1663, 0.5917], ["N", 0.328, 0.486, 0.5936], ["N", 0.4874, 0.8254, 0.5942], ["N", 0.5029, 0.3308, 0.5942], ["N", 0.6576, 0.6715, 0.5935], ["N", 0.8258, 0.9941, 0.5926], ["N", 0.6764, 0.1655, 0.5958], ["N", 0.8249, 0.5088, 0.5962], ["N", 0.0072, 0.8444, 0.5958], ["N", 0.9968, 0.3478, 0.5941], ["Ga", 0.1671, 0.6672, 0.5531], ["Ga", 0.3308, 0.0016, 0.5518], ["Ga", 0.1677, 0.1665, 0.5508], ["Ga", 0.3332, 0.4981, 0.5518], ["Ga", 0.4985, 0.8296, 0.5513], ["Ga", 0.4997, 0.3325, 0.5523], ["Ga", 0.6656, 0.6671, 0.5517], ["Ga", 0.8323, 0.9987, 0.5511], ["Ga", 0.6705, 0.1691, 0.5517], ["Ga", 0.8321, 0.5013, 0.553], ["Ga", 0.0013, 0.835, 0.5528], ["Ga", 0.9998, 0.336, 0.5517], ["N", 0.0, 0.5, 0.5381], ["N", 0.1667, 0.8333, 0.5381], ["N", 0.0, 0.0, 0.5381], ["N", 0.1667, 0.3333, 0.5381], ["N", 0.3333, 0.6667, 0.5381], ["N", 0.3333, 0.1667, 0.5381], ["N", 0.5, 0.5, 0.5381], ["N", 0.6667, 0.8333, 0.5381], ["N", 0.5, 0.0, 0.5381], ["N", 0.6667, 0.3333, 0.5381], ["N", 0.8333, 0.6667, 0.5381], ["N", 0.8333, 0.1667, 0.5381], ["Ga", 0.0, 0.5, 0.4957], ["Ga", 0.1667, 0.8333, 0.4957], ["Ga", 0.0, 0.0, 0.4957], ["Ga", 0.1667, 0.3333, 0.4957], ["Ga", 0.3333, 0.6667, 0.4957], ["Ga", 0.3333, 0.1667, 0.4957], ["Ga", 0.5, 0.5, 0.4957], ["Ga", 0.6667, 0.8333, 0.4957], ["Ga", 0.5, 0.0, 0.4957], ["Ga", 0.6667, 0.3333, 0.4957], ["Ga", 0.8333, 0.6667, 0.4957], ["Ga", 0.8333, 0.1667, 0.4957], ["N", 0.1667, 0.6667, 0.4818], ["N", 0.3333, 1.0, 0.4818], ["N", 0.1667, 0.1667, 0.4818], ["N", 0.3333, 0.5, 0.4818], ["N", 0.5, 0.8333, 0.4818], ["N", 0.5, 0.3333, 0.4818], ["N", 0.6667, 0.6667, 0.4818], ["N", 0.8333, 1.0, 0.4818], ["N", 0.6667, 0.1667, 0.4818], ["N", 0.8333, 0.5, 0.4818], ["N", 0.0, 0.8333, 0.4818], ["N", 1.0, 0.3333, 0.4818], ["Ga", 0.1667, 0.6667, 0.4394], ["Ga", 0.3333, 1.0, 0.4394], ["Ga", 0.1667, 0.1667, 0.4394], ["Ga", 0.3333, 0.5, 0.4394], ["Ga", 0.5, 0.8333, 0.4394], ["Ga", 0.5, 0.3333, 0.4394], ["Ga", 0.6667, 0.6667, 0.4394], ["Ga", 0.8333, 1.0, 0.4394], ["Ga", 0.6667, 0.1667, 0.4394], ["Ga", 0.8333, 0.5, 0.4394], ["Ga", 0.0, 0.8333, 0.4394], ["Ga", 1.0, 0.3333, 0.4394], ["N", 0.0, 0.5, 0.4255], ["N", 0.1667, 0.8333, 0.4255], ["N", 0.0, 0.0, 0.4255], ["N", 0.1667, 0.3333, 0.4255], ["N", 0.3333, 0.6667, 0.4255], ["N", 0.3333, 0.1667, 0.4255], ["N", 0.5, 0.5, 0.4255], ["N", 0.6667, 0.8333, 0.4255], ["N", 0.5, 0.0, 0.4255], ["N", 0.6667, 0.3333, 0.4255], ["N", 0.8333, 0.6667, 0.4255], ["N", 0.8333, 0.1667, 0.4255], ["Ga", 0.0, 0.5, 0.3831], ["Ga", 0.1667, 0.8333, 0.3831], ["Ga", 0.0, 0.0, 0.3831], ["Ga", 0.1667, 0.3333, 0.3831], ["Ga", 0.3333, 0.6667, 0.3831], ["Ga", 0.3333, 0.1667, 0.3831], ["Ga", 0.5, 0.5, 0.3831], ["Ga", 0.6667, 0.8333, 0.3831], ["Ga", 0.5, 0.0, 0.3831], ["Ga", 0.6667, 0.3333, 0.3831], ["Ga", 0.8333, 0.6667, 0.3831], ["Ga", 0.8333, 0.1667, 0.3831], ["N", 0.1667, 0.6667, 0.3692], ["N", 0.3333, 1.0, 0.3692], ["N", 0.1667, 0.1667, 0.3692], ["N", 0.3333, 0.5, 0.3692], ["N", 0.5, 0.8333, 0.3692], ["N", 0.5, 0.3333, 0.3692], ["N", 0.6667, 0.6667, 0.3692], ["N", 0.8333, 1.0, 0.3692], ["N", 0.6667, 0.1667, 0.3692], ["N", 0.8333, 0.5, 0.3692], ["N", 0.0, 0.8333, 0.3692], ["N", 1.0, 0.3333, 0.3692], ["H", 0.3333, 1.0, 0.3471], ["H", 0.1667, 0.1667, 0.3471], ["H", 0.3333, 0.5, 0.3471], ["H", 0.5, 0.8333, 0.3471], ["H", 0.6667, 0.6667, 0.3471], ["H", 0.6667, 0.1667, 0.3471], ["H", 0.8333, 0.5, 0.3471], ["H", 0.0, 0.8333, 0.3471], ["H", 1.0, 0.3333, 0.3471], ["Ga", 0.0102, 0.5017, 0.9974], ["Ga", 0.1614, 0.8386, 0.9999], ["Ga", 0.0078, 0.0221, 0.0001], ["Ga", 0.1535, 0.3073, 0.9985], ["Ga", 0.3399, 0.6641, 0.9954], ["Ga", 0.3492, 0.172, 0.0027], ["Ga", 0.4995, 0.5003, 0.9981], ["Ga", 0.6835, 0.8332, 0.9973], ["Ga", 0.4933, 0.9894, 0.002], ["Ga", 0.6744, 0.3421, 0.9986], ["Ga", 0.8319, 0.6683, 0.0078], ["Ga", 0.82, 0.1657, 0.9976], ["N", 0.1732, 0.6726, 0.011], ["N", 0.3299, 0.9963, 0.0152], ["N", 0.1806, 0.166, 0.0172], ["N", 0.3249, 0.4893, 0.0109], ["N", 0.5085, 0.8264, 0.0127], ["N", 0.5111, 0.3435, 0.0141], ["N", 0.6624, 0.6623, 0.0152], ["N", 0.8341, 0.0065, 0.0136], ["N", 0.6577, 0.1676, 0.014], ["N", 0.8453, 0.5058, 0.0139], ["N", 0.9968, 0.8422, 0.0138], ["N", 0.9959, 0.3294, 0.0123], ["Ga", 0.1682, 0.6672, 0.0549], ["Ga", 0.3329, 0.9997, 0.057], ["Ga", 0.1686, 0.1673, 0.0579], ["Ga", 0.3316, 0.498, 0.0546], ["Ga", 0.5011, 0.8312, 0.0553], ["Ga", 0.5021, 0.3355, 0.0563], ["Ga", 0.6638, 0.6663, 0.0573], ["Ga", 0.8326, 0.0008, 0.0558], ["Ga", 0.6659, 0.1669, 0.0561], ["Ga", 0.8348, 0.4984, 0.0569], ["Ga", 0.0017, 0.8367, 0.0571], ["Ga", 0.9994, 0.3324, 0.0553], ["N", 0.0, 0.5, 0.0702], ["N", 0.1667, 0.8333, 0.0702], ["N", 0.0, 0.0, 0.0702], ["N", 0.1667, 0.3333, 0.0702], ["N", 0.3333, 0.6667, 0.0702], ["N", 0.3333, 0.1667, 0.0702], ["N", 0.5, 0.5, 0.0702], ["N", 0.6667, 0.8333, 0.0702], ["N", 0.5, 0.0, 0.0702], ["N", 0.6667, 0.3333, 0.0702], ["N", 0.8333, 0.6667, 0.0702], ["N", 0.8333, 0.1667, 0.0702], ["Ga", 0.0, 0.5, 0.1126], ["Ga", 0.1667, 0.8333, 0.1126], ["Ga", 0.0, 0.0, 0.1126], ["Ga", 0.1667, 0.3333, 0.1126], ["Ga", 0.3333, 0.6667, 0.1126], ["Ga", 0.3333, 0.1667, 0.1126], ["Ga", 0.5, 0.5, 0.1126], ["Ga", 0.6667, 0.8333, 0.1126], ["Ga", 0.5, 0.0, 0.1126], ["Ga", 0.6667, 0.3333, 0.1126], ["Ga", 0.8333, 0.6667, 0.1126], ["Ga", 0.8333, 0.1667, 0.1126], ["N", 0.1667, 0.6667, 0.1265], ["N", 0.3333, 1.0, 0.1265], ["N", 0.1667, 0.1667, 0.1265], ["N", 0.3333, 0.5, 0.1265], ["N", 0.5, 0.8333, 0.1265], ["N", 0.5, 0.3333, 0.1265], ["N", 0.6667, 0.6667, 0.1265], ["N", 0.8333, 1.0, 0.1265], ["N", 0.6667, 0.1667, 0.1265], ["N", 0.8333, 0.5, 0.1265], ["N", 0.0, 0.8333, 0.1265], ["N", 1.0, 0.3333, 0.1265], ["Ga", 0.1667, 0.6667, 0.1689], ["Ga", 0.3333, 1.0, 0.1689], ["Ga", 0.1667, 0.1667, 0.1689], ["Ga", 0.3333, 0.5, 0.1689], ["Ga", 0.5, 0.8333, 0.1689], ["Ga", 0.5, 0.3333, 0.1689], ["Ga", 0.6667, 0.6667, 0.1689], ["Ga", 0.8333, 1.0, 0.1689], ["Ga", 0.6667, 0.1667, 0.1689], ["Ga", 0.8333, 0.5, 0.1689], ["Ga", 0.0, 0.8333, 0.1689], ["Ga", 1.0, 0.3333, 0.1689], ["N", 0.0, 0.5, 0.1828], ["N", 0.1667, 0.8333, 0.1828], ["N", 0.0, 0.0, 0.1828], ["N", 0.1667, 0.3333, 0.1828], ["N", 0.3333, 0.6667, 0.1828], ["N", 0.3333, 0.1667, 0.1828], ["N", 0.5, 0.5, 0.1828], ["N", 0.6667, 0.8333, 0.1828], ["N", 0.5, 0.0, 0.1828], ["N", 0.6667, 0.3333, 0.1828], ["N", 0.8333, 0.6667, 0.1828], ["N", 0.8333, 0.1667, 0.1828], ["Ga", 0.0, 0.5, 0.2252], ["Ga", 0.1667, 0.8333, 0.2252], ["Ga", 0.0, 0.0, 0.2252], ["Ga", 0.1667, 0.3333, 0.2252], ["Ga", 0.3333, 0.6667, 0.2252], ["Ga", 0.3333, 0.1667, 0.2252], ["Ga", 0.5, 0.5, 0.2252], ["Ga", 0.6667, 0.8333, 0.2252], ["Ga", 0.5, 0.0, 0.2252], ["Ga", 0.6667, 0.3333, 0.2252], ["Ga", 0.8333, 0.6667, 0.2252], ["Ga", 0.8333, 0.1667, 0.2252], ["N", 0.1667, 0.6667, 0.2391], ["N", 0.3333, 1.0, 0.2391], ["N", 0.1667, 0.1667, 0.2391], ["N", 0.3333, 0.5, 0.2391], ["N", 0.5, 0.8333, 0.2391], ["N", 0.5, 0.3333, 0.2391], ["N", 0.6667, 0.6667, 0.2391], ["N", 0.8333, 1.0, 0.2391], ["N", 0.6667, 0.1667, 0.2391], ["N", 0.8333, 0.5, 0.2391], ["N", 0.0, 0.8333, 0.2391], ["N", 1.0, 0.3333, 0.2391], ["H", 0.3333, 1.0, 0.2612], ["H", 0.1667, 0.1667, 0.2612], ["H", 0.3333, 0.5, 0.2612], ["H", 0.5, 0.8333, 0.2612], ["H", 0.6667, 0.6667, 0.2612], ["H", 0.6667, 0.1667, 0.2612], ["H", 0.8333, 0.5, 0.2612], ["H", 0.0, 0.8333, 0.2612], ["H", 1.0, 0.3333, 0.2612], ["O", 0.1757, 0.7192, 0.8454], ["Y", 0.5369, 0.0241, 0.8123], ["Y", 0.5257, 0.3533, 0.9329], ["N", 0.8529, 0.3256, 0.7352], ["Y", 0.8844, 0.7461, 0.9357], ["O", 0.0803, 0.7898, 0.8968], ["O", 0.7775, 0.7421, 0.8958], ["Y", 0.6555, 0.9006, 0.7396], ["O", 0.4052, 0.7916, 0.6984], ["O", 0.8288, 0.7741, 0.6439], ["O", 0.6437, 0.8954, 0.791], ["O", 0.1163, 0.1848, 0.7046], ["Hf", 0.5431, 0.6853, 0.8003], ["O", 0.1808, 0.5994, 0.8978], ["Y", 0.9685, 0.2399, 0.8622], ["N", 0.4206, 0.4461, 0.702], ["O", 0.9888, 0.9114, 0.6903], ["Y", 0.9854, 0.9162, 0.7402], ["Y", 0.2082, 0.3613, 0.8019], ["O", 0.088, 0.7344, 0.7054], ["O", 0.3295, 0.5912, 0.8084], ["N", 0.7572, 0.1556, 0.9579], ["Y", 0.8528, 0.3445, 0.8079], ["Y", 0.1997, 0.4348, 0.9258], ["O", 0.7196, 0.4326, 0.8316], ["N", 0.4416, 0.1437, 0.8403], ["Y", 0.2154, 0.029, 0.6803], ["Y", 0.6339, 0.5675, 0.7367], ["O", 0.6494, 0.2827, 0.6493], ["O", 0.7008, 0.7795, 0.7052], ["O", 0.1126, 0.8434, 0.9596], ["Y", 0.6631, 0.9139, 0.8667], ["Y", 0.9806, 0.5635, 0.7387], ["O", 0.9897, 0.2458, 0.809], ["O", 0.4534, 0.8628, 0.8508], ["N", 0.7279, 0.4666, 0.6981], ["Y", 0.3067, 0.9265, 0.8677], ["O", 0.5301, 0.3364, 0.7491], ["O", 0.224, 0.3664, 0.8524], ["N", 0.1794, 0.3608, 0.7541], ["O", 0.2182, 0.0253, 0.7333], ["Hf", 0.8479, 0.3492, 0.9335], ["N", 0.0688, 0.1597, 0.9657], ["O", 0.4279, 0.9301, 0.9646], ["O", 0.5512, 0.0257, 0.7316], ["N", 0.0928, 0.4415, 0.6985], ["O", 0.9076, 0.7059, 0.8493], ["Y", 0.3029, 0.2563, 0.7384], ["Hf", 0.0173, 0.5996, 0.8748], ["N", 0.9976, 0.1641, 0.637], ["Y", 0.8545, 0.9818, 0.6707], ["N", 0.7337, 0.1352, 0.844], ["Y", 0.651, 0.2667, 0.866], ["Y", 0.2024, 0.6923, 0.7995], ["Y", 0.1878, 0.6601, 0.6725], ["N", 0.965, 0.2764, 0.9103], ["O", 0.9954, 0.9648, 0.9152], ["Y", 0.8462, 0.3533, 0.6805], ["Y", 0.2161, 0.0233, 0.8068], ["O", 0.4263, 0.5777, 0.9016], ["Y", 0.8646, 0.6768, 0.7993], ["Hf", 0.0014, 0.2542, 0.7303], ["N", 0.9925, 0.9103, 0.7915], ["Y", 0.8906, 0.6861, 0.6794], ["N", 0.6479, 0.2203, 0.7843], ["Hf", 0.6441, 0.2359, 0.7416], ["Hf", 0.5261, 0.3495, 0.6751], ["O", 0.2075, 0.6689, 0.7514], ["Y", 0.3019, 0.5602, 0.7301], ["Y", 0.3479, 0.6213, 0.8606], ["O", 0.2137, 0.8651, 0.6502], ["O", 0.6363, 0.2268, 0.9134], ["Y", 0.6758, 0.5841, 0.863], ["N", 0.3204, 0.2206, 0.6513], ["O", 0.5073, 0.6775, 0.7526], ["O", 0.5202, 0.5207, 0.9571], ["O", 0.9713, 0.545, 0.6503], ["N", 0.6187, 0.9085, 0.9148], ["N", 0.3145, 0.5811, 0.6489], ["Y", 0.874, 0.0223, 0.7996], ["O", 0.8646, 0.6831, 0.7469], ["O", 0.3676, 0.9689, 0.912], ["Y", 0.1915, 0.0766, 0.941], ["O", 0.9747, 0.5614, 0.7883], ["O", 0.3071, 0.2392, 0.7911], ["O", 0.7658, 0.1161, 0.6868], ["O", 0.2843, 0.2641, 0.914], ["O", 0.7146, 0.4037, 0.96], ["Y", 0.3233, 0.2511, 0.8689], ["Y", 0.237, 0.765, 0.936], ["N", 0.7465, 0.8122, 0.9587], ["N", 0.3202, 0.914, 0.7874], ["Y", 0.5273, 0.664, 0.6709], ["O", 0.6371, 0.8805, 0.648], ["O", 0.4539, 0.1442, 0.6941], ["N", 0.6329, 0.5721, 0.7895], ["O", 0.5609, 0.5085, 0.6462], ["O", 0.9709, 0.4329, 0.8496], ["O", 0.8524, 0.4981, 0.9025], ["O", 0.0229, 0.4952, 0.9564], ["Hf", 0.5356, 0.7021, 0.9351], ["O", 0.3915, 0.1849, 0.9628], ["Y", 0.5447, 0.0108, 0.6802], ["Y", 0.8698, 0.0555, 0.9363], ["Y", 0.3129, 0.8917, 0.7391], ["N", 0.3462, 0.648, 0.9539], ["O", 0.8954, 0.9989, 0.8551], ["Y", 0.542, 0.3362, 0.7997], ["Y", 0.2116, 0.3479, 0.6706], ["Hf", 0.5637, 0.0387, 0.9336], ["N", 0.5746, 0.695, 0.8442], ["Hf", 0.9729, 0.8847, 0.8736], ["N", 0.8821, 0.0471, 0.7487], ["O", 0.1646, 0.0203, 0.8564], ["O", 0.5384, 0.3836, 0.8834]]}, "structure_after_r2scan": {"lattice_angstrom": [[9.567, 5.524, 0.0], [-9.567, 5.524, 0.0], [0.0, 0.0, 46.126]], "sites_fractional": [["Ga", 0.9937, 0.5116, 0.6101], ["Ga", 0.1753, 0.8405, 0.6105], ["Ga", 0.0026, 0.016, 0.6079], ["Ga", 0.1534, 0.3209, 0.6059], ["Ga", 0.3269, 0.6452, 0.6108], ["Ga", 0.3334, 0.177, 0.612], ["Ga", 0.5023, 0.4938, 0.6077], ["Ga", 0.6596, 0.8363, 0.6086], ["Ga", 0.5018, 0.0002, 0.6003], ["Ga", 0.6672, 0.3287, 0.6099], ["Ga", 0.8289, 0.6843, 0.6091], ["Ga", 0.8552, 0.166, 0.6093], ["N", 0.1682, 0.6689, 0.5963], ["N", 0.3373, 0.0085, 0.5953], ["N", 0.171, 0.1667, 0.5919], ["N", 0.3308, 0.4859, 0.5933], ["N", 0.4886, 0.825, 0.5944], ["N", 0.5038, 0.3289, 0.5943], ["N", 0.6588, 0.6702, 0.5939], ["N", 0.827, 0.9928, 0.5928], ["N", 0.678, 0.1649, 0.5956], ["N", 0.8265, 0.5079, 0.5962], ["N", 0.0079, 0.8436, 0.5961], ["N", 0.9983, 0.3462, 0.5943], ["Ga", 0.1671, 0.6668, 0.5533], ["Ga", 0.3311, 0.0016, 0.5521], ["Ga", 0.1679, 0.1666, 0.551], ["Ga", 0.3335, 0.4981, 0.5518], ["Ga", 0.4984, 0.8297, 0.5516], ["Ga", 0.4997, 0.3322, 0.5525], ["Ga", 0.6656, 0.667, 0.552], ["Ga", 0.8324, 0.9986, 0.5514], ["Ga", 0.6707, 0.1689, 0.5519], ["Ga", 0.8322, 0.5014, 0.5531], ["Ga", 0.0015, 0.8352, 0.5531], ["Ga", 0.9999, 0.3359, 0.5519], ["N", 0.0, 0.5, 0.5381], ["N", 0.1667, 0.8333, 0.5381], ["N", 0.0, 0.0, 0.5381], ["N", 0.1667, 0.3333, 0.5381], ["N", 0.3333, 0.6667, 0.5381], ["N", 0.3333, 0.1667, 0.5381], ["N", 0.5, 0.5, 0.5381], ["N", 0.6667, 0.8333, 0.5381], ["N", 0.5, 0.0, 0.5381], ["N", 0.6667, 0.3333, 0.5381], ["N", 0.8333, 0.6667, 0.5381], ["N", 0.8333, 0.1667, 0.5381], ["Ga", 0.0, 0.5, 0.4957], ["Ga", 0.1667, 0.8333, 0.4957], ["Ga", 0.0, 0.0, 0.4957], ["Ga", 0.1667, 0.3333, 0.4957], ["Ga", 0.3333, 0.6667, 0.4957], ["Ga", 0.3333, 0.1667, 0.4957], ["Ga", 0.5, 0.5, 0.4957], ["Ga", 0.6667, 0.8333, 0.4957], ["Ga", 0.5, 0.0, 0.4957], ["Ga", 0.6667, 0.3333, 0.4957], ["Ga", 0.8333, 0.6667, 0.4957], ["Ga", 0.8333, 0.1667, 0.4957], ["N", 0.1667, 0.6667, 0.4818], ["N", 0.3333, 1.0, 0.4818], ["N", 0.1667, 0.1667, 0.4818], ["N", 0.3333, 0.5, 0.4818], ["N", 0.5, 0.8333, 0.4818], ["N", 0.5, 0.3333, 0.4818], ["N", 0.6667, 0.6667, 0.4818], ["N", 0.8333, 1.0, 0.4818], ["N", 0.6667, 0.1667, 0.4818], ["N", 0.8333, 0.5, 0.4818], ["N", 0.0, 0.8333, 0.4818], ["N", 1.0, 0.3333, 0.4818], ["Ga", 0.1667, 0.6667, 0.4394], ["Ga", 0.3333, 1.0, 0.4394], ["Ga", 0.1667, 0.1667, 0.4394], ["Ga", 0.3333, 0.5, 0.4394], ["Ga", 0.5, 0.8333, 0.4394], ["Ga", 0.5, 0.3333, 0.4394], ["Ga", 0.6667, 0.6667, 0.4394], ["Ga", 0.8333, 1.0, 0.4394], ["Ga", 0.6667, 0.1667, 0.4394], ["Ga", 0.8333, 0.5, 0.4394], ["Ga", 0.0, 0.8333, 0.4394], ["Ga", 1.0, 0.3333, 0.4394], ["N", 0.0, 0.5, 0.4255], ["N", 0.1667, 0.8333, 0.4255], ["N", 0.0, 0.0, 0.4255], ["N", 0.1667, 0.3333, 0.4255], ["N", 0.3333, 0.6667, 0.4255], ["N", 0.3333, 0.1667, 0.4255], ["N", 0.5, 0.5, 0.4255], ["N", 0.6667, 0.8333, 0.4255], ["N", 0.5, 0.0, 0.4255], ["N", 0.6667, 0.3333, 0.4255], ["N", 0.8333, 0.6667, 0.4255], ["N", 0.8333, 0.1667, 0.4255], ["Ga", 0.0, 0.5, 0.3831], ["Ga", 0.1667, 0.8333, 0.3831], ["Ga", 0.0, 0.0, 0.3831], ["Ga", 0.1667, 0.3333, 0.3831], ["Ga", 0.3333, 0.6667, 0.3831], ["Ga", 0.3333, 0.1667, 0.3831], ["Ga", 0.5, 0.5, 0.3831], ["Ga", 0.6667, 0.8333, 0.3831], ["Ga", 0.5, 0.0, 0.3831], ["Ga", 0.6667, 0.3333, 0.3831], ["Ga", 0.8333, 0.6667, 0.3831], ["Ga", 0.8333, 0.1667, 0.3831], ["N", 0.1667, 0.6667, 0.3692], ["N", 0.3333, 1.0, 0.3692], ["N", 0.1667, 0.1667, 0.3692], ["N", 0.3333, 0.5, 0.3692], ["N", 0.5, 0.8333, 0.3692], ["N", 0.5, 0.3333, 0.3692], ["N", 0.6667, 0.6667, 0.3692], ["N", 0.8333, 1.0, 0.3692], ["N", 0.6667, 0.1667, 0.3692], ["N", 0.8333, 0.5, 0.3692], ["N", 0.0, 0.8333, 0.3692], ["N", 1.0, 0.3333, 0.3692], ["H", 0.3333, 1.0, 0.3471], ["H", 0.1667, 0.1667, 0.3471], ["H", 0.3333, 0.5, 0.3471], ["H", 0.5, 0.8333, 0.3471], ["H", 0.6667, 0.6667, 0.3471], ["H", 0.6667, 0.1667, 0.3471], ["H", 0.8333, 0.5, 0.3471], ["H", 0.0, 0.8333, 0.3471], ["H", 1.0, 0.3333, 0.3471], ["Ga", 0.006, 0.5005, 0.998], ["Ga", 0.1585, 0.8341, 0.0002], ["Ga", 0.009, 0.0193, 0.0005], ["Ga", 0.1523, 0.3059, 0.9991], ["Ga", 0.3394, 0.6613, 0.9962], ["Ga", 0.3477, 0.1696, 0.0028], ["Ga", 0.497, 0.4962, 0.9993], ["Ga", 0.682, 0.8283, 0.999], ["Ga", 0.4929, 0.9896, 0.002], ["Ga", 0.6753, 0.3435, 0.9992], ["Ga", 0.8237, 0.6799, 0.9999], ["Ga", 0.8193, 0.1635, 0.9982], ["N", 0.1725, 0.67, 0.0113], ["N", 0.3284, 0.9937, 0.015], ["N", 0.1809, 0.1661, 0.0175], ["N", 0.3232, 0.4867, 0.0115], ["N", 0.508, 0.8266, 0.0128], ["N", 0.5093, 0.3398, 0.0145], ["N", 0.6562, 0.6578, 0.0165], ["N", 0.8342, 0.0046, 0.0136], ["N", 0.6576, 0.1671, 0.014], ["N", 0.8437, 0.514, 0.0123], ["N", 0.9959, 0.8413, 0.0135], ["N", 0.9944, 0.3278, 0.0125], ["Ga", 0.168, 0.667, 0.055], ["Ga", 0.3324, 0.9992, 0.0569], ["Ga", 0.1684, 0.167, 0.058], ["Ga", 0.3317, 0.4976, 0.0549], ["Ga", 0.5014, 0.8312, 0.0554], ["Ga", 0.5019, 0.3352, 0.0564], ["Ga", 0.6651, 0.6654, 0.0574], ["Ga", 0.8329, 0.0007, 0.056], ["Ga", 0.6657, 0.1672, 0.0561], ["Ga", 0.8352, 0.5026, 0.0553], ["Ga", 0.9993, 0.8346, 0.0561], ["Ga", 0.9992, 0.3324, 0.0554], ["N", 0.0, 0.5, 0.0702], ["N", 0.1667, 0.8333, 0.0702], ["N", 0.0, 0.0, 0.0702], ["N", 0.1667, 0.3333, 0.0702], ["N", 0.3333, 0.6667, 0.0702], ["N", 0.3333, 0.1667, 0.0702], ["N", 0.5, 0.5, 0.0702], ["N", 0.6667, 0.8333, 0.0702], ["N", 0.5, 0.0, 0.0702], ["N", 0.6667, 0.3333, 0.0702], ["N", 0.8333, 0.6667, 0.0702], ["N", 0.8333, 0.1667, 0.0702], ["Ga", 0.0, 0.5, 0.1126], ["Ga", 0.1667, 0.8333, 0.1126], ["Ga", 0.0, 0.0, 0.1126], ["Ga", 0.1667, 0.3333, 0.1126], ["Ga", 0.3333, 0.6667, 0.1126], ["Ga", 0.3333, 0.1667, 0.1126], ["Ga", 0.5, 0.5, 0.1126], ["Ga", 0.6667, 0.8333, 0.1126], ["Ga", 0.5, 0.0, 0.1126], ["Ga", 0.6667, 0.3333, 0.1126], ["Ga", 0.8333, 0.6667, 0.1126], ["Ga", 0.8333, 0.1667, 0.1126], ["N", 0.1667, 0.6667, 0.1265], ["N", 0.3333, 1.0, 0.1265], ["N", 0.1667, 0.1667, 0.1265], ["N", 0.3333, 0.5, 0.1265], ["N", 0.5, 0.8333, 0.1265], ["N", 0.5, 0.3333, 0.1265], ["N", 0.6667, 0.6667, 0.1265], ["N", 0.8333, 1.0, 0.1265], ["N", 0.6667, 0.1667, 0.1265], ["N", 0.8333, 0.5, 0.1265], ["N", 0.0, 0.8333, 0.1265], ["N", 1.0, 0.3333, 0.1265], ["Ga", 0.1667, 0.6667, 0.1689], ["Ga", 0.3333, 1.0, 0.1689], ["Ga", 0.1667, 0.1667, 0.1689], ["Ga", 0.3333, 0.5, 0.1689], ["Ga", 0.5, 0.8333, 0.1689], ["Ga", 0.5, 0.3333, 0.1689], ["Ga", 0.6667, 0.6667, 0.1689], ["Ga", 0.8333, 1.0, 0.1689], ["Ga", 0.6667, 0.1667, 0.1689], ["Ga", 0.8333, 0.5, 0.1689], ["Ga", 0.0, 0.8333, 0.1689], ["Ga", 1.0, 0.3333, 0.1689], ["N", 0.0, 0.5, 0.1828], ["N", 0.1667, 0.8333, 0.1828], ["N", 0.0, 0.0, 0.1828], ["N", 0.1667, 0.3333, 0.1828], ["N", 0.3333, 0.6667, 0.1828], ["N", 0.3333, 0.1667, 0.1828], ["N", 0.5, 0.5, 0.1828], ["N", 0.6667, 0.8333, 0.1828], ["N", 0.5, 0.0, 0.1828], ["N", 0.6667, 0.3333, 0.1828], ["N", 0.8333, 0.6667, 0.1828], ["N", 0.8333, 0.1667, 0.1828], ["Ga", 0.0, 0.5, 0.2252], ["Ga", 0.1667, 0.8333, 0.2252], ["Ga", 0.0, 0.0, 0.2252], ["Ga", 0.1667, 0.3333, 0.2252], ["Ga", 0.3333, 0.6667, 0.2252], ["Ga", 0.3333, 0.1667, 0.2252], ["Ga", 0.5, 0.5, 0.2252], ["Ga", 0.6667, 0.8333, 0.2252], ["Ga", 0.5, 0.0, 0.2252], ["Ga", 0.6667, 0.3333, 0.2252], ["Ga", 0.8333, 0.6667, 0.2252], ["Ga", 0.8333, 0.1667, 0.2252], ["N", 0.1667, 0.6667, 0.2391], ["N", 0.3333, 1.0, 0.2391], ["N", 0.1667, 0.1667, 0.2391], ["N", 0.3333, 0.5, 0.2391], ["N", 0.5, 0.8333, 0.2391], ["N", 0.5, 0.3333, 0.2391], ["N", 0.6667, 0.6667, 0.2391], ["N", 0.8333, 1.0, 0.2391], ["N", 0.6667, 0.1667, 0.2391], ["N", 0.8333, 0.5, 0.2391], ["N", 0.0, 0.8333, 0.2391], ["N", 1.0, 0.3333, 0.2391], ["H", 0.3333, 1.0, 0.2612], ["H", 0.1667, 0.1667, 0.2612], ["H", 0.3333, 0.5, 0.2612], ["H", 0.5, 0.8333, 0.2612], ["H", 0.6667, 0.6667, 0.2612], ["H", 0.6667, 0.1667, 0.2612], ["H", 0.8333, 0.5, 0.2612], ["H", 0.0, 0.8333, 0.2612], ["H", 1.0, 0.3333, 0.2612], ["O", 0.1819, 0.6965, 0.8463], ["Y", 0.5398, 0.0095, 0.8132], ["Y", 0.5259, 0.342, 0.9329], ["N", 0.8521, 0.3147, 0.7352], ["Y", 0.896, 0.7233, 0.9328], ["O", 0.0878, 0.7835, 0.8967], ["O", 0.781, 0.7321, 0.8946], ["Y", 0.6585, 0.8902, 0.7404], ["O", 0.405, 0.777, 0.6987], ["O", 0.8286, 0.7648, 0.6448], ["O", 0.6471, 0.8822, 0.7915], ["O", 0.1199, 0.1769, 0.7054], ["Hf", 0.5452, 0.6723, 0.8005], ["O", 0.1819, 0.5879, 0.8989], ["Y", 0.9673, 0.2273, 0.8628], ["N", 0.4247, 0.4386, 0.7027], ["O", 0.9924, 0.9046, 0.6906], ["Y", 0.9888, 0.9079, 0.7406], ["Y", 0.2088, 0.3495, 0.8022], ["O", 0.0952, 0.7295, 0.7065], ["O", 0.3324, 0.5785, 0.8086], ["N", 0.7623, 0.1478, 0.9582], ["Y", 0.853, 0.3325, 0.8084], ["Y", 0.2015, 0.4231, 0.9263], ["O", 0.7191, 0.4169, 0.8314], ["N", 0.4429, 0.1302, 0.8399], ["Y", 0.2186, 0.0205, 0.6809], ["Y", 0.6377, 0.5566, 0.7367], ["O", 0.654, 0.2798, 0.649], ["O", 0.7034, 0.7738, 0.7052], ["O", 0.1157, 0.8328, 0.9593], ["Y", 0.6654, 0.8963, 0.8681], ["Y", 0.9841, 0.5522, 0.7388], ["O", 0.9914, 0.2371, 0.8105], ["O", 0.4573, 0.8507, 0.8527], ["N", 0.7315, 0.4625, 0.698], ["Y", 0.3068, 0.9124, 0.8674], ["O", 0.5352, 0.3254, 0.7494], ["O", 0.2238, 0.3561, 0.853], ["N", 0.1809, 0.3513, 0.7544], ["O", 0.2221, 0.0172, 0.7344], ["Hf", 0.8504, 0.3414, 0.9343], ["N", 0.0734, 0.155, 0.966], ["O", 0.434, 0.9318, 0.9643], ["O", 0.5505, 0.0104, 0.7321], ["N", 0.0928, 0.4338, 0.6989], ["O", 0.916, 0.6932, 0.8494], ["Y", 0.3071, 0.2475, 0.7388], ["Hf", 0.0198, 0.5892, 0.8755], ["N", 0.9985, 0.1613, 0.6378], ["Y", 0.8538, 0.9702, 0.6712], ["N", 0.7324, 0.1179, 0.8448], ["Y", 0.6502, 0.2509, 0.8656], ["Y", 0.2039, 0.6777, 0.7995], ["Y", 0.1889, 0.6492, 0.6729], ["N", 0.9682, 0.2666, 0.9113], ["O", 0.9981, 0.9549, 0.9143], ["Y", 0.848, 0.3439, 0.6809], ["Y", 0.2208, 0.0141, 0.8067], ["O", 0.4255, 0.5669, 0.9029], ["Y", 0.8687, 0.6664, 0.7988], ["Hf", 0.0033, 0.2441, 0.7309], ["N", 0.9947, 0.9012, 0.7925], ["Y", 0.8979, 0.6798, 0.6794], ["N", 0.6493, 0.2041, 0.7847], ["Hf", 0.6442, 0.2204, 0.7422], ["Hf", 0.5326, 0.3436, 0.6753], ["O", 0.2103, 0.657, 0.7518], ["Y", 0.3074, 0.5522, 0.7303], ["Y", 0.3474, 0.6097, 0.8609], ["O", 0.2104, 0.856, 0.6505], ["O", 0.6444, 0.2189, 0.9132], ["Y", 0.6808, 0.5708, 0.8621], ["N", 0.3196, 0.2109, 0.6518], ["O", 0.5107, 0.6661, 0.7529], ["O", 0.5137, 0.5049, 0.9581], ["O", 0.9731, 0.5373, 0.6506], ["N", 0.6313, 0.895, 0.9178], ["N", 0.3157, 0.5729, 0.6487], ["Y", 0.8758, 0.0129, 0.8005], ["O", 0.8694, 0.6741, 0.7474], ["O", 0.3786, 0.9568, 0.9108], ["Y", 0.1912, 0.0669, 0.941], ["O", 0.9769, 0.548, 0.7886], ["O", 0.3096, 0.2302, 0.7912], ["O", 0.7651, 0.1055, 0.6872], ["O", 0.2853, 0.2528, 0.9138], ["O", 0.7111, 0.3896, 0.96], ["Y", 0.325, 0.2413, 0.8688], ["Y", 0.2442, 0.759, 0.936], ["N", 0.7657, 0.7809, 0.9634], ["N", 0.3205, 0.8995, 0.7884], ["Y", 0.5294, 0.655, 0.6712], ["O", 0.6365, 0.8717, 0.6484], ["O", 0.4602, 0.1368, 0.6944], ["N", 0.6363, 0.5608, 0.7902], ["O", 0.5595, 0.4993, 0.6462], ["O", 0.9531, 0.4133, 0.8524], ["O", 0.8631, 0.5097, 0.9065], ["O", 0.0221, 0.4871, 0.9573], ["Hf", 0.5357, 0.684, 0.9362], ["O", 0.3887, 0.1788, 0.9631], ["Y", 0.5449, 0.9967, 0.6809], ["Y", 0.8791, 0.0511, 0.9364], ["Y", 0.3121, 0.8785, 0.7395], ["N", 0.3513, 0.6426, 0.9549], ["O", 0.8967, 0.9879, 0.8549], ["Y", 0.5432, 0.3219, 0.7998], ["Y", 0.2109, 0.3369, 0.6711], ["Hf", 0.5724, 0.0294, 0.9336], ["N", 0.5749, 0.6803, 0.8446], ["Hf", 0.9755, 0.8755, 0.8731], ["N", 0.8859, 0.0387, 0.7494], ["O", 0.1679, 0.011, 0.8563], ["O", 0.5411, 0.3728, 0.8832]]}, "definitions": "The barrier for holes is the channel's valence edge less the insulator's, and that for electrons is the insulator's conduction edge less the channel's. By our own rule, the glass's valence edge passes over one filled level for every 20 anions, which in oxides usually puts it 0.2 to 0.7 eV under the highest, and with nitrogen can put it further. Its conduction edge passes over up to as many empty levels that are spread over fewer than ten atoms.", "run_times": ["r²SCAN and HSE06 on the channel's crystal (4 atoms): 11 s on 16 vCPUs (Intel Xeon).", "melt, quench and vibrations of the glass with PET-MAD, 6 runs (98 atoms): 739 to 2,068 s each on 4 vCPUs (AMD EPYC, Intel Xeon).", "r²SCAN relaxation of the glass in the DFT code, 6 runs (98 atoms): 296 to 1,064 s each on 16 vCPUs (AMD EPYC, Intel Xeon).", "levels of the glass in the DFT code, once with HSE06 and twice with dielectric-dependent PBE0, 6 runs (98 atoms): 230 to 785 s each on 16 vCPUs (AMD EPYC, Intel Xeon).", "melt and quench of the insulator on the channel with PET-MAD, 10 runs (283 atoms): 484 to 1,239 s each on 16 vCPUs (AMD EPYC, Intel Xeon).", "r²SCAN relaxation of the stack in the DFT code, 10 runs (373 atoms): 462 to 1,413 s each on 16 vCPUs (Intel Xeon)."]}